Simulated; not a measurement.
{"formula": "Ce2SeCl2", "space_group": "R-3m", "property": "Bader charges", "method": {"name": "r²SCAN+rVV10, with Bader's analysis of the density", "program": "our DFT code", "known_error": "In our tests on over 100 crystals, our DFT code's and VASP's mean charges of an element differed by 0.01 e in the median, and by about 0.3 e at most, in perchlorates, where our DFT code's match a calculation with all the electrons."}, "notes": ["A Bader charge is not an oxidation state: in a salt it's usually smaller, and in an alloy it also counts how the atoms share the space.", "Our own script averages the atoms' charges, and gives any maximum of the density on a bond between two like atoms of a non-metal or metalloid to those atoms.", "The remaining notes are on the crystal's structure and ground state.", "r²SCAN leaves the 4f electron of trivalent Ce at the Fermi level, which can make an insulator a metal. A partly filled 4f shell has several states in r²SCAN, and a calculation can end in one that is up to 0.1 eV per atom above the lowest.", "Without a U, r²SCAN+rVV10 can turn an insulating oxide or halide with moments into a metal.", "r²SCAN+rVV10 can give a metal moments that are too large, or that the real one lacks, and can choose the wrong order."], "caution": "Some of these results are doubtful; see the notes after them.", "structure": {"cell": {"a": 4.169, "c": 28.163}, "sites": [["Ce", "6c", 0, 0, 0.3933], ["Se", "3a", 0, 0, 0], ["Cl", "6c", 0, 0, 0.2154]], "relaxed_in": "r²SCAN+rVV10", "starting_structure": "a calculated one, made by putting other elements into a structure from the Materials Project or the Crystallography Open Database and relaxing it with the learned potential PET-OMat"}, "values": {"mean_charges_e": null}, "ground_state": {"method": "r²SCAN+rVV10", "program": "our DFT code", "energy_above_hull_meV_per_atom": 28, "magnetic_order": "antiferromagnetic"}, "notes_on_the_results": {"notes": ["A run for this analysis departs from the ground state's: a moment differs by 2.18 μB. So one of the two isn't converged, or they are in different states. For that reason its figures, which follow, don't count as the crystal's values.", "Bader charges, in e, as each element's mean: Ce +1.59, Se −1.60 and Cl −0.79.", "The atoms' regions have mean volumes, in Å³, of: Ce 22.5, Se 30.9 and Cl 32.6.", "The remaining notes are on the crystal's structure and ground state.", "Against the structure on which the magnetic orders were first compared, the lowest one's relaxation strains the crystal by up to 1.4%."]}, "run_times": {"this_property": ["Our DFT code, r²SCAN+rVV10 single point with Bader charges, with its SCF unconverged (20 atoms, 168 k-points, spin-polarised): 55 min on 16 vCPUs (Intel Xeon).", "Our DFT code, r²SCAN+rVV10 single point with Bader charges (20 atoms, 168 k-points, spin-polarised): 95 min on 32 vCPUs (Intel Xeon).", "Together these used 65 vCPU-hours."]}}